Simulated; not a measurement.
{"material": "amorphous Y₀.₉Ca₀.₁O₁.₄₅ on GaN", "family": "amorphous insulators on GaN and silicon carbide", "design": {"channel": "GaN", "host": "Y", "guest": "Ca", "share": 0.1, "nitrogen": 0}, "what": "one periodic stack of amorphous Y₀.₉Ca₀.₁O₁.₄₅ and GaN(0001), with two interfaces", "formula": "Ca4Ga120Y38H18N120O70", "method": "Quenched from the melt with the learned potential PET-MAD, and partly relaxed in r²SCAN with the channel's inner planes held. The barriers use this stack's line-up, HSE06 edges for the channel, and dielectric-dependent PBE0 edges for the vibrating glass. The channel is two mirrored halves, whose backs are capped with hydrogen and face each other across a gap.", "check_against_measurements": {"summary": "Barriers for holes were compared with 18 photoemission values from three groups, mostly of simple oxides on GaN. A change of insulator within one group's values was 0.63 eV off, against 1.03 eV for predicting no change, but among the metal oxides alone it was hardly better than predicting no change. Barriers for electrons failed the same check (1.6 eV off, no better than no change), and oxynitrides, the interface's own dipole and the other properties are unchecked.", "properties": {"barrier for holes": {"bar": "missed, with an error in a change of 0.63 eV, where 0.5 was allowed and predicting no change gives 1.03", "least_change_taken_as_resolved": "0.65 eV"}}, "failed": {"barrier for electrons": "an error in a change of 1.63 eV, against a bar of 0.50 and 1.60 for predicting no change"}}, "known_limit": "Against 12 measured cases on GaN and SiC, ten of this method's conduction edges were within about 0.8 eV, as often high as low. MgO's was about 3 eV too low, and that of an oxide of Al and Ti 1.5 eV too high. So a change in the barrier for electrons between insulators was no better than predicting none.", "caveats": ["By our own rule, a cell is partly crystallised if its cations' strongest Bragg peak is over half a perfect crystal's. Glassy ones have 0.15 to 0.4 of it, and some lie between.", "The hybrid's gaps of these glasses can miss those of real films by about 2 eV either way. Silica's is 9.9 eV against a measured 8.9 (Afanas'ev and Stesmans, 2000), and MgO's barriers on GaN are 2.3 eV for holes and 0.1 for electrons, against a measured 1.2 and 2.8 (Supardan and colleagues, 2019)."], "quench_ps": 13.8, "partly_crystallised": false, "strongest_bragg_peak_of_the_cations": 0.284, "barriers_ev": {"electrons": 0.852, "holes": 1.479}, "r2scan_gap_at_one_k_point_ev": 2.245, "largest_force_left_ev_angstrom": 0.079, "structure_from_learned_potential": {"lattice_angstrom": [[9.567, 5.524, 0.0], [-9.567, 5.524, 0.0], [0.0, 0.0, 48.349]], "sites_fractional": [["Ga", 0.9958, 0.4974, 0.5804], ["Ga", 0.1596, 0.8322, 0.5807], ["Ga", 0.9961, 0.0062, 0.5809], ["Ga", 0.164, 0.3369, 0.5708], ["Ga", 0.329, 0.6736, 0.581], ["Ga", 0.333, 0.1681, 0.5825], ["Ga", 0.4963, 0.4976, 0.5814], ["Ga", 0.6613, 0.8279, 0.5822], ["Ga", 0.4993, 0.0004, 0.5809], ["Ga", 0.6639, 0.3315, 0.5831], ["Ga", 0.8271, 0.665, 0.5798], ["Ga", 0.8267, 0.1634, 0.5803], ["N", 0.16, 0.6663, 0.5669], ["N", 0.3297, 0.9996, 0.5682], ["N", 0.1672, 0.1693, 0.567], ["N", 0.3323, 0.5051, 0.567], ["N", 0.4986, 0.8343, 0.5671], ["N", 0.4979, 0.3318, 0.568], ["N", 0.6601, 0.6635, 0.5669], ["N", 0.8272, 0.9967, 0.5673], ["N", 0.6624, 0.1681, 0.567], ["N", 0.8293, 0.4983, 0.5676], ["N", 0.9949, 0.8366, 0.5676], ["N", 0.9939, 0.3302, 0.5657], ["Ga", 0.1659, 0.6668, 0.5268], ["Ga", 0.3332, 0.9998, 0.5274], ["Ga", 0.1671, 0.1642, 0.5259], ["Ga", 0.3365, 0.5037, 0.5259], ["Ga", 0.5008, 0.8342, 0.527], ["Ga", 0.5004, 0.333, 0.5275], ["Ga", 0.666, 0.6669, 0.5268], ["Ga", 0.832, 0.9989, 0.5271], ["Ga", 0.6655, 0.1672, 0.527], ["Ga", 0.832, 0.4993, 0.5271], ["Ga", 0.9993, 0.8334, 0.527], ["Ga", 0.9965, 0.3328, 0.5252], ["N", 0.0, 0.5, 0.5134], ["N", 0.1667, 0.8333, 0.5134], ["N", 0.0, 0.0, 0.5134], ["N", 0.1667, 0.3333, 0.5134], ["N", 0.3333, 0.6667, 0.5134], ["N", 0.3333, 0.1667, 0.5134], ["N", 0.5, 0.5, 0.5134], ["N", 0.6667, 0.8333, 0.5134], ["N", 0.5, 0.0, 0.5134], ["N", 0.6667, 0.3333, 0.5134], ["N", 0.8333, 0.6667, 0.5134], ["N", 0.8333, 0.1667, 0.5134], ["Ga", 0.0, 0.5, 0.4729], ["Ga", 0.1667, 0.8333, 0.4729], ["Ga", 0.0, 0.0, 0.4729], ["Ga", 0.1667, 0.3333, 0.4729], ["Ga", 0.3333, 0.6667, 0.4729], ["Ga", 0.3333, 0.1667, 0.4729], ["Ga", 0.5, 0.5, 0.4729], ["Ga", 0.6667, 0.8333, 0.4729], ["Ga", 0.5, 0.0, 0.4729], ["Ga", 0.6667, 0.3333, 0.4729], ["Ga", 0.8333, 0.6667, 0.4729], ["Ga", 0.8333, 0.1667, 0.4729], ["N", 0.1667, 0.6667, 0.4596], ["N", 0.3333, 1.0, 0.4596], ["N", 0.1667, 0.1667, 0.4596], ["N", 0.3333, 0.5, 0.4596], ["N", 0.5, 0.8333, 0.4596], ["N", 0.5, 0.3333, 0.4596], ["N", 0.6667, 0.6667, 0.4596], ["N", 0.8333, 1.0, 0.4596], ["N", 0.6667, 0.1667, 0.4596], ["N", 0.8333, 0.5, 0.4596], ["N", 0.0, 0.8333, 0.4596], ["N", 1.0, 0.3333, 0.4596], ["Ga", 0.1667, 0.6667, 0.4192], ["Ga", 0.3333, 1.0, 0.4192], ["Ga", 0.1667, 0.1667, 0.4192], ["Ga", 0.3333, 0.5, 0.4192], ["Ga", 0.5, 0.8333, 0.4192], ["Ga", 0.5, 0.3333, 0.4192], ["Ga", 0.6667, 0.6667, 0.4192], ["Ga", 0.8333, 1.0, 0.4192], ["Ga", 0.6667, 0.1667, 0.4192], ["Ga", 0.8333, 0.5, 0.4192], ["Ga", 0.0, 0.8333, 0.4192], ["Ga", 1.0, 0.3333, 0.4192], ["N", 0.0, 0.5, 0.4059], ["N", 0.1667, 0.8333, 0.4059], ["N", 0.0, 0.0, 0.4059], ["N", 0.1667, 0.3333, 0.4059], ["N", 0.3333, 0.6667, 0.4059], ["N", 0.3333, 0.1667, 0.4059], ["N", 0.5, 0.5, 0.4059], ["N", 0.6667, 0.8333, 0.4059], ["N", 0.5, 0.0, 0.4059], ["N", 0.6667, 0.3333, 0.4059], ["N", 0.8333, 0.6667, 0.4059], ["N", 0.8333, 0.1667, 0.4059], ["Ga", 0.0, 0.5, 0.3654], ["Ga", 0.1667, 0.8333, 0.3654], ["Ga", 0.0, 0.0, 0.3654], ["Ga", 0.1667, 0.3333, 0.3654], ["Ga", 0.3333, 0.6667, 0.3654], ["Ga", 0.3333, 0.1667, 0.3654], ["Ga", 0.5, 0.5, 0.3654], ["Ga", 0.6667, 0.8333, 0.3654], ["Ga", 0.5, 0.0, 0.3654], ["Ga", 0.6667, 0.3333, 0.3654], ["Ga", 0.8333, 0.6667, 0.3654], ["Ga", 0.8333, 0.1667, 0.3654], ["N", 0.1667, 0.6667, 0.3522], ["N", 0.3333, 1.0, 0.3522], ["N", 0.1667, 0.1667, 0.3522], ["N", 0.3333, 0.5, 0.3522], ["N", 0.5, 0.8333, 0.3522], ["N", 0.5, 0.3333, 0.3522], ["N", 0.6667, 0.6667, 0.3522], ["N", 0.8333, 1.0, 0.3522], ["N", 0.6667, 0.1667, 0.3522], ["N", 0.8333, 0.5, 0.3522], ["N", 0.0, 0.8333, 0.3522], ["N", 1.0, 0.3333, 0.3522], ["H", 0.3333, 1.0, 0.3311], ["H", 0.1667, 0.1667, 0.3311], ["H", 0.3333, 0.5, 0.3311], ["H", 0.5, 0.8333, 0.3311], ["H", 0.6667, 0.6667, 0.3311], ["H", 0.6667, 0.1667, 0.3311], ["H", 0.8333, 0.5, 0.3311], ["H", 0.0, 0.8333, 0.3311], ["H", 1.0, 0.3333, 0.3311], ["Ga", 0.9982, 0.4929, 0.0012], ["Ga", 0.1594, 0.8211, 0.9996], ["Ga", 0.0174, 0.0059, 0.0017], ["Ga", 0.1748, 0.3408, 0.9997], ["Ga", 0.3418, 0.6754, 0.0002], ["Ga", 0.3422, 0.1682, 0.9974], ["Ga", 0.5025, 0.5043, 0.9986], ["Ga", 0.6688, 0.8352, 0.0013], ["Ga", 0.5158, 0.0086, 0.0005], ["Ga", 0.6739, 0.3436, 0.9995], ["Ga", 0.8344, 0.6805, 0.9997], ["Ga", 0.848, 0.1616, 0.0005], ["N", 0.1676, 0.661, 0.0135], ["N", 0.3355, 0.9963, 0.0106], ["N", 0.1812, 0.1768, 0.0132], ["N", 0.3394, 0.5069, 0.0131], ["N", 0.5055, 0.8401, 0.0144], ["N", 0.5038, 0.3358, 0.0121], ["N", 0.6656, 0.667, 0.0138], ["N", 0.8425, 0.996, 0.0142], ["N", 0.682, 0.1771, 0.0126], ["N", 0.8385, 0.5105, 0.0127], ["N", 0.0054, 0.8351, 0.0145], ["N", 0.0057, 0.3316, 0.0141], ["Ga", 0.167, 0.666, 0.0537], ["Ga", 0.3332, 0.9995, 0.0526], ["Ga", 0.1693, 0.1687, 0.0535], ["Ga", 0.3344, 0.501, 0.0534], ["Ga", 0.5004, 0.834, 0.0542], ["Ga", 0.5, 0.3336, 0.0529], ["Ga", 0.6663, 0.6661, 0.0538], ["Ga", 0.8344, 0.9993, 0.0541], ["Ga", 0.6693, 0.1687, 0.0533], ["Ga", 0.834, 0.5018, 0.0534], ["Ga", 0.0005, 0.833, 0.0542], ["Ga", 0.0009, 0.3329, 0.0541], ["N", 0.0, 0.5, 0.067], ["N", 0.1667, 0.8333, 0.067], ["N", 0.0, 0.0, 0.067], ["N", 0.1667, 0.3333, 0.067], ["N", 0.3333, 0.6667, 0.067], ["N", 0.3333, 0.1667, 0.067], ["N", 0.5, 0.5, 0.067], ["N", 0.6667, 0.8333, 0.067], ["N", 0.5, 0.0, 0.067], ["N", 0.6667, 0.3333, 0.067], ["N", 0.8333, 0.6667, 0.067], ["N", 0.8333, 0.1667, 0.067], ["Ga", 0.0, 0.5, 0.1074], ["Ga", 0.1667, 0.8333, 0.1074], ["Ga", 0.0, 0.0, 0.1074], ["Ga", 0.1667, 0.3333, 0.1074], ["Ga", 0.3333, 0.6667, 0.1074], ["Ga", 0.3333, 0.1667, 0.1074], ["Ga", 0.5, 0.5, 0.1074], ["Ga", 0.6667, 0.8333, 0.1074], ["Ga", 0.5, 0.0, 0.1074], ["Ga", 0.6667, 0.3333, 0.1074], ["Ga", 0.8333, 0.6667, 0.1074], ["Ga", 0.8333, 0.1667, 0.1074], ["N", 0.1667, 0.6667, 0.1207], ["N", 0.3333, 1.0, 0.1207], ["N", 0.1667, 0.1667, 0.1207], ["N", 0.3333, 0.5, 0.1207], ["N", 0.5, 0.8333, 0.1207], ["N", 0.5, 0.3333, 0.1207], ["N", 0.6667, 0.6667, 0.1207], ["N", 0.8333, 1.0, 0.1207], ["N", 0.6667, 0.1667, 0.1207], ["N", 0.8333, 0.5, 0.1207], ["N", 0.0, 0.8333, 0.1207], ["N", 1.0, 0.3333, 0.1207], ["Ga", 0.1667, 0.6667, 0.1612], ["Ga", 0.3333, 1.0, 0.1612], ["Ga", 0.1667, 0.1667, 0.1612], ["Ga", 0.3333, 0.5, 0.1612], ["Ga", 0.5, 0.8333, 0.1612], ["Ga", 0.5, 0.3333, 0.1612], ["Ga", 0.6667, 0.6667, 0.1612], ["Ga", 0.8333, 1.0, 0.1612], ["Ga", 0.6667, 0.1667, 0.1612], ["Ga", 0.8333, 0.5, 0.1612], ["Ga", 0.0, 0.8333, 0.1612], ["Ga", 1.0, 0.3333, 0.1612], ["N", 0.0, 0.5, 0.1744], ["N", 0.1667, 0.8333, 0.1744], ["N", 0.0, 0.0, 0.1744], ["N", 0.1667, 0.3333, 0.1744], ["N", 0.3333, 0.6667, 0.1744], ["N", 0.3333, 0.1667, 0.1744], ["N", 0.5, 0.5, 0.1744], ["N", 0.6667, 0.8333, 0.1744], ["N", 0.5, 0.0, 0.1744], ["N", 0.6667, 0.3333, 0.1744], ["N", 0.8333, 0.6667, 0.1744], ["N", 0.8333, 0.1667, 0.1744], ["Ga", 0.0, 0.5, 0.2149], ["Ga", 0.1667, 0.8333, 0.2149], ["Ga", 0.0, 0.0, 0.2149], ["Ga", 0.1667, 0.3333, 0.2149], ["Ga", 0.3333, 0.6667, 0.2149], ["Ga", 0.3333, 0.1667, 0.2149], ["Ga", 0.5, 0.5, 0.2149], ["Ga", 0.6667, 0.8333, 0.2149], ["Ga", 0.5, 0.0, 0.2149], ["Ga", 0.6667, 0.3333, 0.2149], ["Ga", 0.8333, 0.6667, 0.2149], ["Ga", 0.8333, 0.1667, 0.2149], ["N", 0.1667, 0.6667, 0.2281], ["N", 0.3333, 1.0, 0.2281], ["N", 0.1667, 0.1667, 0.2281], ["N", 0.3333, 0.5, 0.2281], ["N", 0.5, 0.8333, 0.2281], ["N", 0.5, 0.3333, 0.2281], ["N", 0.6667, 0.6667, 0.2281], ["N", 0.8333, 1.0, 0.2281], ["N", 0.6667, 0.1667, 0.2281], ["N", 0.8333, 0.5, 0.2281], ["N", 0.0, 0.8333, 0.2281], ["N", 1.0, 0.3333, 0.2281], ["H", 0.3333, 1.0, 0.2492], ["H", 0.1667, 0.1667, 0.2492], ["H", 0.3333, 0.5, 0.2492], ["H", 0.5, 0.8333, 0.2492], ["H", 0.6667, 0.6667, 0.2492], ["H", 0.6667, 0.1667, 0.2492], ["H", 0.8333, 0.5, 0.2492], ["H", 0.0, 0.8333, 0.2492], ["H", 1.0, 0.3333, 0.2492], ["O", 0.7544, 0.9543, 0.7253], ["Y", 0.5447, 0.3919, 0.9317], ["O", 0.5006, 0.5139, 0.9604], ["O", 0.4647, 0.8435, 0.7981], ["O", 0.5846, 0.2075, 0.832], ["Y", 0.5576, 0.7734, 0.829], ["O", 0.8076, 0.1496, 0.6716], ["O", 0.1374, 0.7793, 0.9615], ["O", 0.4806, 0.4859, 0.619], ["Y", 0.1808, 0.8806, 0.7661], ["O", 0.3488, 0.6277, 0.8481], ["O", 0.3169, 0.0827, 0.787], ["Y", 0.6582, 0.9833, 0.6431], ["O", 0.5318, 0.694, 0.7467], ["Y", 0.144, 0.4341, 0.8282], ["O", 0.8397, 0.7225, 0.962], ["O", 0.0135, 0.8238, 0.7973], ["Ca", 0.5303, 0.0603, 0.8768], ["Y", 0.3383, 0.9429, 0.9457], ["O", 0.2119, 0.4369, 0.7823], ["Y", 0.6535, 0.7405, 0.7051], ["O", 0.3167, 0.1626, 0.6205], ["Y", 0.6161, 0.4293, 0.8246], ["O", 0.144, 0.8319, 0.6191], ["Y", 0.3332, 1.0, 0.6412], ["O", 0.6571, 0.986, 0.8492], ["O", 0.3971, 0.8836, 0.7451], ["Y", 0.4172, 0.0045, 0.8141], ["O", 0.9327, 0.272, 0.8559], ["Y", 0.3116, 0.652, 0.7622], ["O", 0.9454, 0.9811, 0.8503], ["O", 0.8647, 0.1343, 0.9628], ["Y", 0.9895, 0.2761, 0.7672], ["O", 0.8097, 0.5371, 0.8516], ["Y", 0.2321, 0.4089, 0.7044], ["O", 0.3524, 0.6991, 0.9619], ["O", 0.0266, 0.2785, 0.723], ["Y", 0.1919, 0.1994, 0.9382], ["O", 0.3172, 0.2928, 0.7319], ["O", 0.0614, 0.5904, 0.9085], ["O", 0.2312, 0.4626, 0.6611], ["Y", 0.9201, 0.0885, 0.6977], ["O", 0.5549, 0.5661, 0.6757], ["Ca", 0.1687, 0.1208, 0.8691], ["O", 0.8751, 0.8456, 0.6802], ["Y", 0.2529, 0.7195, 0.8761], ["O", 0.7668, 0.5243, 0.7935], ["Y", 0.9732, 0.6106, 0.8106], ["Y", 0.3493, 0.8329, 0.7011], ["Y", 0.8981, 0.4417, 0.8786], ["O", 0.254, 0.6092, 0.7187], ["O", 0.0764, 0.5746, 0.8493], ["O", 0.06, 0.0197, 0.9646], ["Y", 0.3876, 0.48, 0.8753], ["O", 0.9723, 0.4574, 0.963], ["O", 0.3221, 0.5873, 0.9059], ["Ca", 0.137, 0.6332, 0.6439], ["O", 0.3597, 0.1661, 0.958], ["O", 0.7084, 0.8057, 0.7944], ["Y", 0.8626, 0.9361, 0.9436], ["O", 0.0092, 0.0346, 0.6188], ["O", 0.7425, 0.1997, 0.9008], ["O", 0.5129, 0.8167, 0.6762], ["O", 0.3479, 0.275, 0.9028], ["O", 0.1839, 0.361, 0.9614], ["Y", 0.5234, 0.6974, 0.9337], ["Y", 0.2969, 0.278, 0.7766], ["O", 0.12, 0.9057, 0.7259], ["Y", 0.6667, 0.6181, 0.7683], ["O", 0.3857, 0.8972, 0.907], ["O", 0.0208, 0.0974, 0.9083], ["O", 0.7392, 0.8466, 0.9046], ["Y", 0.8375, 0.3309, 0.6452], ["O", 0.3222, 0.9243, 0.8523], ["Y", 0.1763, 0.5346, 0.9406], ["O", 0.8581, 0.5321, 0.6688], ["Ca", 0.1867, 0.2523, 0.6378], ["O", 0.1467, 0.1691, 0.6811], ["Y", 0.9297, 0.9551, 0.8054], ["O", 0.8119, 0.1605, 0.6173], ["O", 0.2379, 0.3188, 0.8475], ["Y", 0.9504, 0.7144, 0.7006], ["O", 0.5612, 0.5608, 0.9058], ["Y", 0.7776, 0.2007, 0.8223], ["O", 0.8162, 0.6697, 0.6178], ["O", 0.4, 0.0544, 0.6841], ["Y", 0.6655, 0.5075, 0.6452], ["Y", 0.2649, 0.1078, 0.7069], ["O", 0.9491, 0.386, 0.8028], ["O", 0.9951, 0.4657, 0.6171], ["Y", 0.4417, 0.6274, 0.6451], ["Y", 0.8466, 0.0602, 0.8787], ["O", 0.3218, 0.6856, 0.6181], ["O", 0.5021, 0.0052, 0.6194], ["O", 0.1487, 0.6821, 0.7807], ["O", 0.6621, 0.8412, 0.9638], ["Y", 0.7467, 0.6623, 0.8811], ["O", 0.5877, 0.5955, 0.8494], ["O", 0.5445, 0.0396, 0.9625], ["O", 0.4914, 0.4476, 0.792], ["O", 0.159, 0.7977, 0.6749], ["Y", 0.7411, 0.2103, 0.945], ["Y", 0.6227, 0.9188, 0.7611], ["O", 0.0667, 0.1469, 0.7842], ["O", 0.7821, 0.1034, 0.7844], ["O", 0.6895, 0.3679, 0.961], ["O", 0.7739, 0.66, 0.7285], ["Y", 0.9681, 0.8496, 0.6389], ["Y", 0.9208, 0.6028, 0.9429], ["O", 0.6451, 0.8116, 0.6202], ["O", 0.6705, 0.3385, 0.6217], ["O", 0.7714, 0.5085, 0.9088]]}, "structure_after_r2scan": {"lattice_angstrom": [[9.567, 5.524, 0.0], [-9.567, 5.524, 0.0], [0.0, 0.0, 48.349]], "sites_fractional": [["Ga", 0.996, 0.4943, 0.5805], ["Ga", 0.162, 0.8343, 0.5803], ["Ga", 0.9961, 0.0047, 0.5806], ["Ga", 0.1646, 0.3356, 0.5713], ["Ga", 0.329, 0.6699, 0.582], ["Ga", 0.334, 0.1677, 0.5819], ["Ga", 0.4996, 0.4977, 0.5814], ["Ga", 0.6611, 0.8262, 0.5824], ["Ga", 0.4995, 0.9993, 0.581], ["Ga", 0.6656, 0.3319, 0.5831], ["Ga", 0.833, 0.6692, 0.5806], ["Ga", 0.8256, 0.1607, 0.5804], ["N", 0.1611, 0.6654, 0.5675], ["N", 0.3319, 0.0001, 0.5678], ["N", 0.1678, 0.1684, 0.5668], ["N", 0.3338, 0.5035, 0.5673], ["N", 0.4975, 0.832, 0.5676], ["N", 0.4998, 0.3318, 0.5679], ["N", 0.6641, 0.664, 0.5672], ["N", 0.8264, 0.9949, 0.5672], ["N", 0.6625, 0.1674, 0.5671], ["N", 0.8313, 0.4996, 0.568], ["N", 0.9979, 0.8377, 0.5671], ["N", 0.9937, 0.3276, 0.5658], ["Ga", 0.1662, 0.6668, 0.5272], ["Ga", 0.3337, 1.0, 0.5273], ["Ga", 0.1672, 0.1644, 0.5259], ["Ga", 0.3367, 0.5036, 0.5262], ["Ga", 0.5004, 0.8338, 0.5274], ["Ga", 0.5008, 0.333, 0.5275], ["Ga", 0.6669, 0.6671, 0.5272], ["Ga", 0.8316, 0.9986, 0.5271], ["Ga", 0.6653, 0.1671, 0.5271], ["Ga", 0.8322, 0.4997, 0.5275], ["Ga", 0.9995, 0.8334, 0.5269], ["Ga", 0.9965, 0.3325, 0.5255], ["N", 0.0, 0.5, 0.5134], ["N", 0.1667, 0.8333, 0.5134], ["N", 0.0, 0.0, 0.5134], ["N", 0.1667, 0.3333, 0.5134], ["N", 0.3333, 0.6667, 0.5134], ["N", 0.3333, 0.1667, 0.5134], ["N", 0.5, 0.5, 0.5134], ["N", 0.6667, 0.8333, 0.5134], ["N", 0.5, 0.0, 0.5134], ["N", 0.6667, 0.3333, 0.5134], ["N", 0.8333, 0.6667, 0.5134], ["N", 0.8333, 0.1667, 0.5134], ["Ga", 0.0, 0.5, 0.4729], ["Ga", 0.1667, 0.8333, 0.4729], ["Ga", 0.0, 0.0, 0.4729], ["Ga", 0.1667, 0.3333, 0.4729], ["Ga", 0.3333, 0.6667, 0.4729], ["Ga", 0.3333, 0.1667, 0.4729], ["Ga", 0.5, 0.5, 0.4729], ["Ga", 0.6667, 0.8333, 0.4729], ["Ga", 0.5, 0.0, 0.4729], ["Ga", 0.6667, 0.3333, 0.4729], ["Ga", 0.8333, 0.6667, 0.4729], ["Ga", 0.8333, 0.1667, 0.4729], ["N", 0.1667, 0.6667, 0.4596], ["N", 0.3333, 1.0, 0.4596], ["N", 0.1667, 0.1667, 0.4596], ["N", 0.3333, 0.5, 0.4596], ["N", 0.5, 0.8333, 0.4596], ["N", 0.5, 0.3333, 0.4596], ["N", 0.6667, 0.6667, 0.4596], ["N", 0.8333, 1.0, 0.4596], ["N", 0.6667, 0.1667, 0.4596], ["N", 0.8333, 0.5, 0.4596], ["N", 0.0, 0.8333, 0.4596], ["N", 1.0, 0.3333, 0.4596], ["Ga", 0.1667, 0.6667, 0.4192], ["Ga", 0.3333, 1.0, 0.4192], ["Ga", 0.1667, 0.1667, 0.4192], ["Ga", 0.3333, 0.5, 0.4192], ["Ga", 0.5, 0.8333, 0.4192], ["Ga", 0.5, 0.3333, 0.4192], ["Ga", 0.6667, 0.6667, 0.4192], ["Ga", 0.8333, 1.0, 0.4192], ["Ga", 0.6667, 0.1667, 0.4192], ["Ga", 0.8333, 0.5, 0.4192], ["Ga", 0.0, 0.8333, 0.4192], ["Ga", 1.0, 0.3333, 0.4192], ["N", 0.0, 0.5, 0.4059], ["N", 0.1667, 0.8333, 0.4059], ["N", 0.0, 0.0, 0.4059], ["N", 0.1667, 0.3333, 0.4059], ["N", 0.3333, 0.6667, 0.4059], ["N", 0.3333, 0.1667, 0.4059], ["N", 0.5, 0.5, 0.4059], ["N", 0.6667, 0.8333, 0.4059], ["N", 0.5, 0.0, 0.4059], ["N", 0.6667, 0.3333, 0.4059], ["N", 0.8333, 0.6667, 0.4059], ["N", 0.8333, 0.1667, 0.4059], ["Ga", 0.0, 0.5, 0.3654], ["Ga", 0.1667, 0.8333, 0.3654], ["Ga", 0.0, 0.0, 0.3654], ["Ga", 0.1667, 0.3333, 0.3654], ["Ga", 0.3333, 0.6667, 0.3654], ["Ga", 0.3333, 0.1667, 0.3654], ["Ga", 0.5, 0.5, 0.3654], ["Ga", 0.6667, 0.8333, 0.3654], ["Ga", 0.5, 0.0, 0.3654], ["Ga", 0.6667, 0.3333, 0.3654], ["Ga", 0.8333, 0.6667, 0.3654], ["Ga", 0.8333, 0.1667, 0.3654], ["N", 0.1667, 0.6667, 0.3522], ["N", 0.3333, 1.0, 0.3522], ["N", 0.1667, 0.1667, 0.3522], ["N", 0.3333, 0.5, 0.3522], ["N", 0.5, 0.8333, 0.3522], ["N", 0.5, 0.3333, 0.3522], ["N", 0.6667, 0.6667, 0.3522], ["N", 0.8333, 1.0, 0.3522], ["N", 0.6667, 0.1667, 0.3522], ["N", 0.8333, 0.5, 0.3522], ["N", 0.0, 0.8333, 0.3522], ["N", 1.0, 0.3333, 0.3522], ["H", 0.3333, 1.0, 0.3311], ["H", 0.1667, 0.1667, 0.3311], ["H", 0.3333, 0.5, 0.3311], ["H", 0.5, 0.8333, 0.3311], ["H", 0.6667, 0.6667, 0.3311], ["H", 0.6667, 0.1667, 0.3311], ["H", 0.8333, 0.5, 0.3311], ["H", 0.0, 0.8333, 0.3311], ["H", 1.0, 0.3333, 0.3311], ["Ga", 0.9935, 0.4896, 0.0013], ["Ga", 0.1536, 0.8159, 0.9991], ["Ga", 0.013, 0.0037, 0.0015], ["Ga", 0.1716, 0.3407, 0.9997], ["Ga", 0.3391, 0.6742, 0.0002], ["Ga", 0.3377, 0.1661, 0.9971], ["Ga", 0.4996, 0.5017, 0.9988], ["Ga", 0.6644, 0.8327, 0.0011], ["Ga", 0.5105, 0.0063, 0.9999], ["Ga", 0.6704, 0.3413, 0.9993], ["Ga", 0.8311, 0.679, 0.9997], ["Ga", 0.8443, 0.1597, 0.9999], ["N", 0.1642, 0.6579, 0.0134], ["N", 0.3306, 0.9934, 0.0103], ["N", 0.1774, 0.1753, 0.0127], ["N", 0.3371, 0.5059, 0.0131], ["N", 0.5025, 0.8393, 0.0142], ["N", 0.5004, 0.333, 0.0121], ["N", 0.6627, 0.6655, 0.0139], ["N", 0.8388, 0.9942, 0.0139], ["N", 0.678, 0.1745, 0.0121], ["N", 0.8349, 0.5087, 0.0126], ["N", 0.0026, 0.8334, 0.0143], ["N", 0.0018, 0.3289, 0.0141], ["Ga", 0.1666, 0.6657, 0.0536], ["Ga", 0.3324, 0.999, 0.0524], ["Ga", 0.169, 0.1687, 0.0533], ["Ga", 0.334, 0.5009, 0.0534], ["Ga", 0.5001, 0.834, 0.0541], ["Ga", 0.4996, 0.3332, 0.0529], ["Ga", 0.666, 0.6661, 0.0538], ["Ga", 0.834, 0.9991, 0.054], ["Ga", 0.6688, 0.1683, 0.0531], ["Ga", 0.8333, 0.5017, 0.0533], ["Ga", 0.0002, 0.8329, 0.0541], ["Ga", 0.0004, 0.3324, 0.054], ["N", 0.0, 0.5, 0.067], ["N", 0.1667, 0.8333, 0.067], ["N", 0.0, 0.0, 0.067], ["N", 0.1667, 0.3333, 0.067], ["N", 0.3333, 0.6667, 0.067], ["N", 0.3333, 0.1667, 0.067], ["N", 0.5, 0.5, 0.067], ["N", 0.6667, 0.8333, 0.067], ["N", 0.5, 0.0, 0.067], ["N", 0.6667, 0.3333, 0.067], ["N", 0.8333, 0.6667, 0.067], ["N", 0.8333, 0.1667, 0.067], ["Ga", 0.0, 0.5, 0.1074], ["Ga", 0.1667, 0.8333, 0.1074], ["Ga", 0.0, 0.0, 0.1074], ["Ga", 0.1667, 0.3333, 0.1074], ["Ga", 0.3333, 0.6667, 0.1074], ["Ga", 0.3333, 0.1667, 0.1074], ["Ga", 0.5, 0.5, 0.1074], ["Ga", 0.6667, 0.8333, 0.1074], ["Ga", 0.5, 0.0, 0.1074], ["Ga", 0.6667, 0.3333, 0.1074], ["Ga", 0.8333, 0.6667, 0.1074], ["Ga", 0.8333, 0.1667, 0.1074], ["N", 0.1667, 0.6667, 0.1207], ["N", 0.3333, 1.0, 0.1207], ["N", 0.1667, 0.1667, 0.1207], ["N", 0.3333, 0.5, 0.1207], ["N", 0.5, 0.8333, 0.1207], ["N", 0.5, 0.3333, 0.1207], ["N", 0.6667, 0.6667, 0.1207], ["N", 0.8333, 1.0, 0.1207], ["N", 0.6667, 0.1667, 0.1207], ["N", 0.8333, 0.5, 0.1207], ["N", 0.0, 0.8333, 0.1207], ["N", 1.0, 0.3333, 0.1207], ["Ga", 0.1667, 0.6667, 0.1612], ["Ga", 0.3333, 1.0, 0.1612], ["Ga", 0.1667, 0.1667, 0.1612], ["Ga", 0.3333, 0.5, 0.1612], ["Ga", 0.5, 0.8333, 0.1612], ["Ga", 0.5, 0.3333, 0.1612], ["Ga", 0.6667, 0.6667, 0.1612], ["Ga", 0.8333, 1.0, 0.1612], ["Ga", 0.6667, 0.1667, 0.1612], ["Ga", 0.8333, 0.5, 0.1612], ["Ga", 0.0, 0.8333, 0.1612], ["Ga", 1.0, 0.3333, 0.1612], ["N", 0.0, 0.5, 0.1744], ["N", 0.1667, 0.8333, 0.1744], ["N", 0.0, 0.0, 0.1744], ["N", 0.1667, 0.3333, 0.1744], ["N", 0.3333, 0.6667, 0.1744], ["N", 0.3333, 0.1667, 0.1744], ["N", 0.5, 0.5, 0.1744], ["N", 0.6667, 0.8333, 0.1744], ["N", 0.5, 0.0, 0.1744], ["N", 0.6667, 0.3333, 0.1744], ["N", 0.8333, 0.6667, 0.1744], ["N", 0.8333, 0.1667, 0.1744], ["Ga", 0.0, 0.5, 0.2149], ["Ga", 0.1667, 0.8333, 0.2149], ["Ga", 0.0, 0.0, 0.2149], ["Ga", 0.1667, 0.3333, 0.2149], ["Ga", 0.3333, 0.6667, 0.2149], ["Ga", 0.3333, 0.1667, 0.2149], ["Ga", 0.5, 0.5, 0.2149], ["Ga", 0.6667, 0.8333, 0.2149], ["Ga", 0.5, 0.0, 0.2149], ["Ga", 0.6667, 0.3333, 0.2149], ["Ga", 0.8333, 0.6667, 0.2149], ["Ga", 0.8333, 0.1667, 0.2149], ["N", 0.1667, 0.6667, 0.2281], ["N", 0.3333, 1.0, 0.2281], ["N", 0.1667, 0.1667, 0.2281], ["N", 0.3333, 0.5, 0.2281], ["N", 0.5, 0.8333, 0.2281], ["N", 0.5, 0.3333, 0.2281], ["N", 0.6667, 0.6667, 0.2281], ["N", 0.8333, 1.0, 0.2281], ["N", 0.6667, 0.1667, 0.2281], ["N", 0.8333, 0.5, 0.2281], ["N", 0.0, 0.8333, 0.2281], ["N", 1.0, 0.3333, 0.2281], ["H", 0.3333, 1.0, 0.2492], ["H", 0.1667, 0.1667, 0.2492], ["H", 0.3333, 0.5, 0.2492], ["H", 0.5, 0.8333, 0.2492], ["H", 0.6667, 0.6667, 0.2492], ["H", 0.6667, 0.1667, 0.2492], ["H", 0.8333, 0.5, 0.2492], ["H", 0.0, 0.8333, 0.2492], ["H", 1.0, 0.3333, 0.2492], ["O", 0.7623, 0.9426, 0.7268], ["Y", 0.5242, 0.3741, 0.9321], ["O", 0.4934, 0.5053, 0.9607], ["O", 0.4396, 0.8083, 0.7969], ["O", 0.549, 0.1725, 0.8301], ["Y", 0.5266, 0.7448, 0.8298], ["O", 0.8145, 0.1358, 0.6715], ["O", 0.1268, 0.7663, 0.9611], ["O", 0.4956, 0.4906, 0.619], ["Y", 0.098, 0.8969, 0.7693], ["O", 0.3175, 0.5996, 0.8482], ["O", 0.2888, 0.0686, 0.7859], ["Y", 0.6532, 0.9734, 0.6438], ["O", 0.5287, 0.6693, 0.7454], ["Y", 0.118, 0.412, 0.8284], ["O", 0.8322, 0.7153, 0.9618], ["O", 0.9178, 0.7738, 0.7958], ["Ca", 0.5032, 0.0373, 0.8728], ["Y", 0.3244, 0.9355, 0.945], ["O", 0.1888, 0.4137, 0.7808], ["Y", 0.6593, 0.7248, 0.7065], ["O", 0.3203, 0.1621, 0.6199], ["Y", 0.5848, 0.3958, 0.8245], ["O", 0.1527, 0.84, 0.6185], ["Y", 0.3369, 0.0038, 0.642], ["O", 0.6388, 0.9616, 0.8485], ["O", 0.4216, 0.8728, 0.7438], ["Y", 0.363, 0.9497, 0.8089], ["O", 0.9043, 0.2521, 0.8538], ["Y", 0.2844, 0.662, 0.7643], ["O", 0.9246, 0.9637, 0.8517], ["O", 0.8531, 0.1269, 0.9621], ["Y", 0.9764, 0.2429, 0.7661], ["O", 0.7833, 0.5124, 0.8507], ["Y", 0.2375, 0.4207, 0.7094], ["O", 0.348, 0.6982, 0.9619], ["O", 0.0287, 0.2609, 0.7227], ["Y", 0.1723, 0.1932, 0.9384], ["O", 0.3031, 0.275, 0.7306], ["O", 0.0387, 0.5718, 0.9082], ["O", 0.2438, 0.4356, 0.6658], ["Y", 0.9225, 0.0699, 0.6975], ["O", 0.5687, 0.5635, 0.6754], ["Ca", 0.1428, 0.1034, 0.8702], ["O", 0.8679, 0.8243, 0.6812], ["Y", 0.2271, 0.6978, 0.876], ["O", 0.7407, 0.474, 0.7938], ["Y", 0.9444, 0.5905, 0.8112], ["Y", 0.3544, 0.8296, 0.7015], ["Y", 0.8732, 0.4205, 0.8785], ["O", 0.229, 0.6094, 0.721], ["O", 0.0489, 0.5528, 0.8488], ["O", 0.0483, 0.0121, 0.9642], ["Y", 0.3619, 0.4588, 0.8761], ["O", 0.9609, 0.4487, 0.9635], ["O", 0.3058, 0.5773, 0.9063], ["Ca", 0.1246, 0.6428, 0.6416], ["O", 0.3483, 0.1646, 0.9576], ["O", 0.6732, 0.7795, 0.7962], ["Y", 0.8497, 0.9234, 0.9432], ["O", 0.0091, 0.0376, 0.6179], ["O", 0.7213, 0.1814, 0.8999], ["O", 0.508, 0.8022, 0.6767], ["O", 0.3234, 0.2599, 0.9029], ["O", 0.1751, 0.3613, 0.9613], ["Y", 0.511, 0.6829, 0.9339], ["Y", 0.2878, 0.2691, 0.7753], ["O", 0.1198, 0.8943, 0.726], ["Y", 0.6746, 0.6089, 0.7708], ["O", 0.3556, 0.8861, 0.9056], ["O", 0.9997, 0.0845, 0.9084], ["O", 0.7201, 0.8277, 0.9045], ["Y", 0.8396, 0.3221, 0.6453], ["O", 0.298, 0.8887, 0.8498], ["Y", 0.1653, 0.5373, 0.9414], ["O", 0.8729, 0.5284, 0.6683], ["Ca", 0.1861, 0.2394, 0.6391], ["O", 0.1264, 0.0927, 0.675], ["Y", 0.8808, 0.9442, 0.808], ["O", 0.8012, 0.1507, 0.6172], ["O", 0.2107, 0.2974, 0.8475], ["Y", 0.9563, 0.7033, 0.7009], ["O", 0.5387, 0.5407, 0.9057], ["Y", 0.7521, 0.1881, 0.8202], ["O", 0.8404, 0.6877, 0.6187], ["O", 0.4104, 0.0481, 0.6851], ["Y", 0.6856, 0.5204, 0.6445], ["Y", 0.2633, 0.0897, 0.7061], ["O", 0.9339, 0.3691, 0.8], ["O", 0.9962, 0.4567, 0.6172], ["Y", 0.4407, 0.6145, 0.6464], ["Y", 0.8196, 0.042, 0.8788], ["O", 0.312, 0.6621, 0.6193], ["O", 0.4965, 0.9954, 0.6196], ["O", 0.1555, 0.741, 0.7864], ["O", 0.652, 0.8319, 0.9637], ["Y", 0.7211, 0.64, 0.8807], ["O", 0.5591, 0.5678, 0.8497], ["O", 0.532, 0.0344, 0.9617], ["O", 0.4795, 0.4325, 0.7914], ["O", 0.1604, 0.8065, 0.6739], ["Y", 0.7284, 0.2004, 0.9443], ["Y", 0.6141, 0.8884, 0.7608], ["O", 0.0479, 0.0935, 0.7794], ["O", 0.781, 0.0725, 0.7877], ["O", 0.6808, 0.362, 0.9606], ["O", 0.7882, 0.6555, 0.7313], ["Y", 0.9898, 0.8716, 0.6421], ["Y", 0.8978, 0.5832, 0.9428], ["O", 0.6397, 0.8056, 0.6203], ["O", 0.679, 0.343, 0.6217], ["O", 0.7501, 0.4888, 0.9083]]}, "definitions": "The barrier for holes is the channel's valence edge less the insulator's, and that for electrons is the insulator's conduction edge less the channel's. By our own rule, the glass's valence edge passes over one filled level for every 20 anions, which in oxides usually puts it 0.2 to 0.7 eV under the highest, and with nitrogen can put it further. Its conduction edge passes over up to as many empty levels that are spread over fewer than ten atoms.", "run_times": ["r²SCAN and HSE06 on the channel's crystal (4 atoms): 11 s on 16 vCPUs (Intel Xeon).", "melt, quench and vibrations of the glass with PET-MAD, 6 runs (98 atoms): 1,443 to 2,080 s each on 4 vCPUs (AMD EPYC).", "r²SCAN relaxation of the glass in the DFT code, 6 runs (98 atoms): 178 to 761 s each on 16 vCPUs (Intel Xeon).", "levels of the glass in the DFT code, once with HSE06 and twice with dielectric-dependent PBE0, 6 runs (98 atoms): 370 to 592 s each on 16 vCPUs (Intel Xeon).", "melt and quench of the insulator on the channel with PET-MAD, 10 runs (280 atoms): 638 to 1,789 s each on 16 vCPUs (AMD EPYC, Intel Xeon).", "r²SCAN relaxation of the stack in the DFT code, 10 runs (370 atoms): 399 to 943 s each on 16 vCPUs (Intel Xeon)."]}